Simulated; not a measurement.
{"formula": "RbKHfS3", "space_group": "C2/c", "property": "refractive index and optical absorption", "method": {"name": "r²SCAN+rVV10 by independent particles, moved to HSE06's gap, without excitons, local fields, phonons or spin–orbit coupling", "program": "dft", "known_error": "In our tests on 54 crystals with direct gaps over 1.2 eV, it missed the refractive index measured below the gap by 3% on average, while Abbe numbers were about a quarter too high, and absorption near the edge was often only half the measured."}, "notes": ["The onsets share the error of HSE06's gap. In our tests on 150 semiconductors to which it gave 1 to 4 eV, HSE06 missed the measured gap by 0.3 eV on average, and was up to about 1 eV too narrow in ionic ones.", "Coordinates of k are in the reciprocal axes of the conventional cell.", "The remaining notes are on the crystal's structure and ground state.", "The gap in r²SCAN+rVV10 is typically 20 to 30% too narrow, by our tests."], "structure": {"cell": {"a": 7.308, "b": 14.781, "c": 6.771, "beta": 104.22}, "sites": [["Rb", "4e", 0, 0.2494, 0.25], ["K", "4e", 0, 0.5903, 0.25], ["Hf", "4e", 0, 0.9521, 0.25], ["S", "4e", 0, 0.7921, 0.25], ["S", "8f", 0.2179, 0.0444, 0.5047]], "relaxed_in": "r²SCAN+rVV10", "starting_structure": "a calculated one from the Alexandria database"}, "values": {"refractive_index_at_long_wavelengths": 2.06, "electronic_permittivity": 4.23, "refractive_index_at_589_nm": 2.16, "refractive_index_at_589_nm_by_polarisation": {"nearly perpendicular to the bc plane": 2.03, "along b": 2.2, "at 10° from c": 2.24}, "birefringence_at_long_wavelengths": 0.153, "birefringence_at_589_nm": 0.207, "abbe_number": 13, "onset_of_direct_absorption_at_1_per_μm_eV": 3.4, "onset_above_band_gap_eV": 0.24, "onset_of_direct_absorption_at_10_per_μm_eV": 3.59, "direct_absorption_at_589_nm_per_μm": 0, "efficiency_of_an_ideal_solar_cell_0.5_μm_thick_by_direct_absorption_percent": 1.6}, "ground_state": {"method": "r²SCAN+rVV10", "program": "dft", "energy_above_hull_meV_per_atom": 34, "magnetic_order": "none"}, "notes_on_the_results": {"notes": ["Every transition is moved up by 0.64 eV, which makes the least direct gap 3.40 eV, as in HSE06. The band gap in HSE06 is 3.16 eV, and without phonons nothing is absorbed between the two.", "The transition across r²SCAN+rVV10's least direct gap, at a point near k = (0.1, 0.9, 0.14), is weak: its Kane energy 2|p|²/m is 0.22 eV, as a mean over polarisations. The first transition at that point whose mean Kane energy is 1 eV or more lies 1.32 eV higher.", "Some polarisation reaches 1 per μm at 3.40 eV, and at 3.54 eV all of them do, a spread of 0.14 eV. The first polarisation lies at 26° from c and the last along a, 79° apart.", "Up to 10 eV, the mean ε₂, smoothed by 0.1 eV, has peaks of 3.4 at 4.2 eV, 4.8 at 5.2 eV, 5.4 at 7.9 eV and 3.8 at 9.0 eV.", "Sunlight (AM1.5G) offers 1.2 mA/cm² above the band gap of 3.16 eV, of which a film 500 nm thick on a mirror, with no reflection at its front, absorbs 0.6 by direct transitions. With only the radiative loss of a perfect absorber with that gap, a film's efficiency would be 1.6%."]}, "run_times": {"this_property": ["HSE06 single point with band energies (12 atoms, 30 k-points, bands at 7 k-points): 37 s on 16 vCPUs (Intel Xeon).", "r²SCAN+rVV10 single point with independent-particle optics (12 atoms, 48 k-points, 135 bands, k·p interpolation between the k-points): 2.3 min on 4 vCPUs (Intel Xeon).", "r²SCAN+rVV10 single point with independent-particle optics (12 atoms, 48 k-points, 1 k-point for the optics, 37 empty bands): 60 s on 4 vCPUs (Intel Xeon).", "Together these used 23 vCPU-minutes."]}}